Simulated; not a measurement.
{"subject": "Diffusion of Ti in place of Co, with one Co vacancy, along the Σ11 (113)[1-10] symmetric tilt boundary of CoSi2 (fluorite)", "series": ["Vacancies, alone or with a guest, diffusing along the Σ11 (113)[1-10] symmetric tilt boundary of CoSi2 (fluorite), in which the moving element changes", "Diffusion of Ti in place of Co, with one Co vacancy, along grain boundaries of CoSi2 (fluorite), in which the boundary changes"], "method": "Plane-wave PAW r²SCAN, at a cutoff of 510 eV, with no spin–orbit coupling, zero-point energy, tunnelling or entropy. The periodic cell has 180 sites and one defect, 8.4 Å from its images. Its size is fixed, as are the atoms at its second boundary, 12.1 Å away. The perfect crystal's cell has 96 sites, and meshes that are about as dense. The perfect crystal's lowest form was also relaxed in r²SCAN in a cell of 324 sites. That changes its lowest energy by -0.14 eV in r²SCAN, and the segregation energies count from there. PBEsol and RPBE take r²SCAN's change. The perfect crystal's barriers are still the smaller cell's. A learned potential proposed the defect's forms and the hops between them, some of several atoms at once, within about 4.5 Å of the boundary. An optimiser of ours then relaxed on r²SCAN's forces the forms that might be lowest, and the forms and saddles of the lowest routes, aiming at 0.03 eV/Å, on 4 k-points and with a Gaussian smearing of 0.25 eV. Those runs had no spin. It passed by those of the host's hops that the potential, corrected by the case's DFT results, put about 0.3 eV or more under their route's top. For some lesser hop it found only a path that stays under the route's top, and no saddle. Hops in which atoms pass from site to site in a ring round the cell, or that take an antisite about half its width from the rest of the defect, were left out. Each relaxed hop was traced from end to end, in steps that move no atom by more than about 1 Å, so a short one may have no points but its ends and its top. No frequencies were calculated. Each energy is a single point on 25 k-points, with a search for lower electronic states, extrapolated from a smearing of 0.15 eV. There the program solves a few k-points and interpolates to the rest, and the search's trials take a coarser mesh. The other methods are such single points on r²SCAN's deciding structures, on 25 k-points, scaled to their own volume of CoSi2: PBEsol (390 eV, lengths × 0.9993) and RPBE (390 eV, lengths × 1.0144). Lengths, charges and moments are r²SCAN's. A route is a chain of hops that carries Ti on without end, at least partly along the named direction, and its migration barrier is its highest point over that defect's lowest form. A guest and its vacancy or extra atom travel together, within about half the cell's width, so routes on which they part are left out. Of the host's atoms only Co was sent from site to site, so forms and routes with antisites weren't sought, though any that turned up count. They could raise or lower the barrier. Each migration barrier counts from the lowest state in its own cell, so where the boundary binds the mover it can have a higher one than the crystal and still carry more.", "known_errors": "In random cases without a gap, a second search, twice as hard and on another potential, changed the easiest direction's value by 0.03 eV on average (2% of the mean value), and by over 0.1 eV in 4 of 32, and the other direction's by 0.02 eV on average (1% of the mean value), and by over 0.1 eV in 3 of 32. In tests, mostly of metals' grain boundaries, a new search in a cell of about twice the area changed the easiest direction's value by 0.15 eV on average (8% of the mean value), and by over 0.1 eV in 7 of 12, and the other direction's by 0.13 eV on average (6% of the mean value), and by over 0.1 eV in 3 of 11. One ordered boundary or interface at 0 K isn't a real one, which is more disordered and has many routes. ", "lab_check": "Too few measurements could be compared to pass or fail our migration barriers in conducting compounds. The mean error of r²SCAN was 1.56 eV for 3 loosely measured activation energies of guests in films of TiN (205% of their size, with all of ours too high). Such measurements disagree widely, and a film may have open gaps between its grains.", "clean_boundary": {"method": "r²SCAN", "crystal": "fluorite", "sigma": 11, "disorientation_deg": 50.48, "energy_J_m2": 1.024, "excess_volume_A": 0.06, "roomiest_hole_radius_A": 2.29, "roomiest_hole_radius_in_the_bulk_A": 2.3, "repeat_in_coincidence_cells": 2, "found_by": "A search of 2,272 trials on interatomic potentials, ranked by the learned PET-MAD, varied the grains' slide, the boundary's number of atoms and its repeat, at the crystal's composition. r²SCAN relaxed the lowest candidates, and this is the lowest of those that ended soundly, or the simplest that ties with it."}, "doubts": ["At the boundary a lone Co vacancy's lowest route passes through antisites in r²SCAN. Those weren't sought systematically beside the guest, so the guest's barrier may be too high, and its values don't compare with that vacancy's.", "Some of these results are doubtful; see the notes after them."], "in_the_perfect_crystal": [{"defect": "Ti in place of Co, with one Co vacancy", "searched": {"PET-MAD": {"starts": 108, "forms": 45, "paths": 386}, "r²SCAN": {"forms": 10, "paths": 7, "further_tops_looked_at": 11}}, "forms": [{"form": "A", "Ti": {"neighbours_A": {"Si": [2.46, 2.46, 2.46, 2.47, 2.47, 2.47, 2.5, 2.63], "Co": [2.57, 2.57, 2.62, 2.64, 2.64]}, "next_atom_beyond_those_A": 4.3, "Voronoi_volume_A3": 11.3, "from_the_nearest_Co_site_A": 2.63, "Bader_charge_e": 1.25}, "emptiest_Co_site_before_it_was_emptied": {"neighbours_A": {"Si": [2.3, 2.3, 2.3, 2.3, 2.3, 2.3, 2.3, 2.3]}, "next_atom_beyond_those_A": 3.76, "Voronoi_volume_A3": 10.6}, "nearest_atom_to_that_site_now_A": 1.93, "Ti_to_that_A": 4.57, "over_the_lowest_form_eV": {"r²SCAN": 0.0}}, {"form": "B", "Ti": {"neighbours_A": {"Si": [2.42, 2.43, 2.45, 2.45, 2.46, 2.46, 2.46, 2.46], "Co": [2.58, 2.59, 2.59, 2.59]}, "next_atom_beyond_those_A": 4.38, "Voronoi_volume_A3": 11.1, "from_the_nearest_Co_site_A": 2.63, "Bader_charge_e": 1.19}, "emptiest_Co_site_before_it_was_emptied": {"neighbours_A": {"Si": [2.3, 2.3, 2.3, 2.3, 2.3, 2.3, 2.3, 2.3]}, "next_atom_beyond_those_A": 3.76, "Voronoi_volume_A3": 10.6}, "nearest_atom_to_that_site_now_A": 2.28, "Ti_to_that_A": 2.69, "over_the_lowest_form_eV": {"r²SCAN": 0.38}}, {"form": "C", "Ti": {"neighbours_A": {"Si": [2.45, 2.45, 2.49, 2.49, 2.54, 2.54, 2.7, 2.7]}, "next_atom_beyond_those_A": 3.29, "Voronoi_volume_A3": 14.7, "from_the_nearest_Co_site_A": 0.54, "Bader_charge_e": 1.18}, "emptiest_Co_site_before_it_was_emptied": {"neighbours_A": {"Si": [2.3, 2.3, 2.3, 2.3, 2.3, 2.3, 2.3, 2.3]}, "next_atom_beyond_those_A": 3.76, "Voronoi_volume_A3": 10.6}, "nearest_atom_to_that_site_now_A": 1.67, "Ti_to_that_A": 3.23, "over_the_lowest_form_eV": {"r²SCAN": 1.21}}, {"form": "D", "Ti": {"neighbours_A": {"Si": [2.44, 2.45, 2.45, 2.46, 2.52, 2.53, 2.53, 2.53, 2.69], "Co": [2.64, 2.65, 2.65, 2.67, 2.75]}, "next_atom_beyond_those_A": 4.36, "Voronoi_volume_A3": 11.2, "from_the_nearest_Co_site_A": 2.51, "Bader_charge_e": 1.25}, "antisites": ["Si on Co, 3.8 Å from the empty site"], "atoms_between_sites": ["Ti"], "element_of_the_empty_site": "Co", "emptiest_Co_site_before_it_was_emptied": {"neighbours_A": {"Si": [2.3, 2.3, 2.3, 2.3, 2.3, 2.3, 2.3, 2.3]}, "next_atom_beyond_those_A": 3.76, "Voronoi_volume_A3": 10.6}, "nearest_atom_to_that_site_now_A": 2.2, "Ti_to_that_A": 5.81, "host_atoms_well_off_their_sites": 1, "over_the_lowest_form_eV": {"r²SCAN": 1.75}}, {"form": "E", "Ti": {"neighbours_A": {"Si": [2.44, 2.44, 2.49, 2.5, 2.51, 2.52, 2.54, 2.56, 2.78], "Co": [2.58, 2.58, 2.69, 2.69, 2.78]}, "next_atom_beyond_those_A": 4.25, "Voronoi_volume_A3": 11.3, "from_the_nearest_Co_site_A": 2.52, "Bader_charge_e": 1.27}, "antisites": ["Co on Si, 2.3 Å from the empty site", "Si on Co, 3.8 Å from the empty site"], "atoms_between_sites": ["Ti"], "element_of_the_empty_site": "Co", "emptiest_Co_site_before_it_was_emptied": {"neighbours_A": {"Si": [2.3, 2.3, 2.3, 2.3, 2.3, 2.3, 2.3, 2.3]}, "next_atom_beyond_those_A": 3.76, "Voronoi_volume_A3": 10.6}, "nearest_atom_to_that_site_now_A": 0.1, "Ti_to_that_A": 2.52, "host_atoms_well_off_their_sites": 2, "over_the_lowest_form_eV": {"r²SCAN": 1.77}}], "main_hops": [{"hop": 1, "between_forms": ["C", "B"], "atoms_that_move_A": [["Ti", 2.26]], "Ti_at_the_top": {"neighbours_A": {"Si": [2.31, 2.31, 2.31, 2.32]}, "next_atom_beyond_those_A": 2.8, "Voronoi_volume_A3": 14.3, "Bader_charge_e": 1.12}, "top_over_its_two_ends_eV": {"r²SCAN": [1.12, 1.95]}, "top_over_the_lowest_form_eV": {"r²SCAN": 2.33}}, {"hop": 2, "between_forms": ["D", "E"], "atoms_that_move_A": [["Co", 2.23]], "Co_at_the_top": {"neighbours_A": {"Si": [2.23, 2.23, 2.26, 2.39, 2.77], "Co": [2.66]}, "next_atom_beyond_those_A": 3.1, "Voronoi_volume_A3": 14.9, "Bader_charge_e": -0.41, "moment_muB": 0.66}, "top_over_its_two_ends_eV": {"r²SCAN": [1.0, 0.98]}, "top_over_the_lowest_form_eV": {"r²SCAN": 2.74}}], "lowest_route_in_any_direction": {"hops_in_a_repeat": 24, "repeat_A": 3.76, "highest_hop": 2, "migration_barrier_eV": {"r²SCAN": 2.74, "PBEsol": 2.53, "RPBE": 2.28}}}], "at_the_boundary": [{"defect": "Ti in place of Co, with one Co vacancy", "searched": {"PET-MAD": {"starts": 638, "forms": 424, "paths": 338}, "r²SCAN": {"forms": 43, "paths": 21, "further_tops_looked_at": 29}}, "forms": [{"form": "A", "Ti": {"height_A": 0.05, "neighbours_A": {"Si": [2.51, 2.53, 2.54, 2.55, 2.83, 2.92, 2.95, 3.08, 3.13], "Co": [2.69, 2.82, 2.92, 3.01, 3.1]}, "next_atom_beyond_those_A": 3.2, "Voronoi_volume_A3": 15.0, "from_the_nearest_Co_site_A": 2.67}, "emptiest_Co_site_before_it_was_emptied": {"height_A": 1.31, "neighbours_A": {"Si": [2.29, 2.31, 2.32, 2.34, 2.35, 2.39, 2.47], "Co": [2.54, 2.62, 2.64, 2.73, 2.73]}, "next_atom_beyond_those_A": 3.49, "Voronoi_volume_A3": 10.9}, "nearest_atom_to_that_site_now_A": 2.05, "Ti_to_that_A": 4.15, "over_the_lowest_form_eV": {"r²SCAN": 0.0}}, {"form": "B", "Ti": {"height_A": 0.03, "neighbours_A": {"Si": [2.51, 2.53, 2.53, 2.55, 2.81, 2.89, 2.94, 3.05], "Co": [2.71, 2.83, 2.94, 3.01, 3.13]}, "next_atom_beyond_those_A": 3.16, "Voronoi_volume_A3": 14.9, "from_the_nearest_Co_site_A": 1.39}, "emptiest_Co_site_before_it_was_emptied": {"height_A": 1.31, "neighbours_A": {"Si": [2.29, 2.31, 2.32, 2.34, 2.35, 2.39, 2.47], "Co": [2.54, 2.62, 2.64, 2.73, 2.73]}, "next_atom_beyond_those_A": 3.49, "Voronoi_volume_A3": 10.9}, "nearest_atom_to_that_site_now_A": 2.08, "Ti_to_that_A": 6.33, "over_the_lowest_form_eV": {"r²SCAN": 0.07}}, {"form": "C", "Ti": {"height_A": 0.61, "neighbours_A": {"Si": [2.48, 2.53, 2.58, 2.58, 2.58, 2.76, 2.77, 2.88], "Co": [2.72, 2.72, 2.86, 2.88, 3.04]}, "next_atom_beyond_those_A": 3.16, "Voronoi_volume_A3": 14.3, "from_the_nearest_Co_site_A": 2.59}, "emptiest_Co_site_before_it_was_emptied": {"height_A": 1.31, "neighbours_A": {"Si": [2.29, 2.31, 2.32, 2.34, 2.35, 2.39, 2.47], "Co": [2.54, 2.62, 2.64, 2.73, 2.73]}, "next_atom_beyond_those_A": 3.49, "Voronoi_volume_A3": 10.9}, "nearest_atom_to_that_site_now_A": 2.1, "Ti_to_that_A": 4.39, "over_the_lowest_form_eV": {"r²SCAN": 0.09}}, {"form": "D", "Ti": {"height_A": 0.07, "neighbours_A": {"Si": [2.54, 2.58, 2.6, 2.6, 2.6, 2.61, 2.64, 2.7, 2.73], "Co": [2.63]}, "next_atom_beyond_those_A": 3.5, "Voronoi_volume_A3": 14.6, "from_the_nearest_Co_site_A": 0.16}, "emptiest_Co_site_before_it_was_emptied": {"height_A": 1.31, "neighbours_A": {"Si": [2.29, 2.31, 2.32, 2.34, 2.35, 2.39, 2.47], "Co": [2.54, 2.62, 2.64, 2.73, 2.73]}, "next_atom_beyond_those_A": 3.49, "Voronoi_volume_A3": 10.9}, "nearest_atom_to_that_site_now_A": 2.2, "Ti_to_that_A": 2.75, "host_atoms_well_off_their_sites": 1, "over_the_lowest_form_eV": {"r²SCAN": 0.47}}, {"form": "E", "Ti": {"height_A": 0.03, "neighbours_A": {"Si": [2.56, 2.57, 2.58, 2.58, 2.58, 2.6, 2.62, 2.66, 2.68]}, "next_atom_beyond_those_A": 3.53, "Voronoi_volume_A3": 15.2, "from_the_nearest_Co_site_A": 0.13}, "emptiest_Co_site_before_it_was_emptied": {"height_A": 1.31, "neighbours_A": {"Si": [2.29, 2.31, 2.32, 2.34, 2.35, 2.39, 2.47], "Co": [2.54, 2.62, 2.64, 2.73, 2.73]}, "next_atom_beyond_those_A": 3.49, "Voronoi_volume_A3": 10.9}, "nearest_atom_to_that_site_now_A": 2.23, "Ti_to_that_A": 2.72, "host_atoms_well_off_their_sites": 1, "over_the_lowest_form_eV": {"r²SCAN": 1.27}}, {"form": "F", "Ti": {"height_A": 0.05, "neighbours_A": {"Si": [2.55, 2.56, 2.56, 2.57, 2.59, 2.61, 2.65, 2.67, 2.7]}, "next_atom_beyond_those_A": 3.43, "Voronoi_volume_A3": 15.2, "from_the_nearest_Co_site_A": 0.11}, "emptiest_Co_site_before_it_was_emptied": {"height_A": 1.31, "neighbours_A": {"Si": [2.29, 2.31, 2.32, 2.34, 2.35, 2.39, 2.47], "Co": [2.54, 2.62, 2.64, 2.73, 2.73]}, "next_atom_beyond_those_A": 3.49, "Voronoi_volume_A3": 10.9}, "nearest_atom_to_that_site_now_A": 2.22, "Ti_to_that_A": 2.67, "host_atoms_well_off_their_sites": 1, "over_the_lowest_form_eV": {"r²SCAN": 2.74}}, {"form": "G", "Ti": {"height_A": 0.04, "neighbours_A": {"Co": [2.31, 2.33, 2.56, 2.8], "Si": [2.33, 2.33, 2.33, 2.34, 2.35, 2.36, 2.49]}, "next_atom_beyond_those_A": 3.89, "Voronoi_volume_A3": 10.1, "from_the_nearest_Co_site_A": 2.26}, "emptiest_Co_site_before_it_was_emptied": {"height_A": 1.31, "neighbours_A": {"Si": [2.29, 2.31, 2.32, 2.34, 2.35, 2.39, 2.47], "Co": [2.54, 2.62, 2.64, 2.73, 2.73]}, "next_atom_beyond_those_A": 3.49, "Voronoi_volume_A3": 10.9}, "nearest_atom_to_that_site_now_A": 1.91, "Ti_to_that_A": 3.78, "over_the_lowest_form_eV": {"r²SCAN": 3.1}}], "main_hops": [{"hop": 1, "between_forms": ["D", "G"], "atoms_that_move_A": [["Co", 2.85], ["Ti", 2.81]], "Ti_at_the_top": {"height_A": 0.05, "neighbours_A": {"Si": [2.26, 2.26, 2.33, 2.33, 2.83, 2.84, 2.84], "Co": [2.32, 2.66, 2.68, 2.72]}, "next_atom_beyond_those_A": 3.47, "Voronoi_volume_A3": 12.3}, "top_over_its_two_ends_eV": {"r²SCAN": [3.31, 0.68]}, "top_over_the_lowest_form_eV": {"r²SCAN": 3.78}}, {"hop": 2, "between_forms": ["E", "F"], "atoms_that_move_A": [["Co", 2.35]], "Co_at_the_top": {"height_A": 2.38, "neighbours_A": {"Si": [2.09, 2.18, 2.19, 2.2]}, "next_atom_beyond_those_A": 2.6, "Voronoi_volume_A3": 13.2}, "top_over_its_two_ends_eV": {"r²SCAN": [2.87, 1.4]}, "top_over_the_lowest_form_eV": {"r²SCAN": 4.14}}], "lowest_route_along_[1-10]": {"highest_hop": 2, "migration_barrier_eV": {"r²SCAN": 4.14, "PBEsol": 4.28, "RPBE": 3.73}}, "lowest_route_along_[33-2]": {"highest_hop": 2, "migration_barrier_eV": {"r²SCAN": 4.14, "PBEsol": 4.28, "RPBE": 3.73}}}], "result": {"in the perfect crystal": {"migration_barrier_eV": {"r²SCAN": 2.74, "PBEsol": 2.53, "RPBE": 2.28}}, "along [1-10]": {"migration_barrier_eV": {"r²SCAN": 4.14, "PBEsol": 4.28, "RPBE": 3.73}}, "along [33-2]": {"migration_barrier_eV": {"r²SCAN": 4.14, "PBEsol": 4.28, "RPBE": 3.73}}, "segregation_energy_eV_negative_if_bound": {"r²SCAN": -2.77, "PBEsol": -2.64, "RPBE": -2.48}, "easiest_top_over_the_lowest_state_in_the_perfect_crystal_eV": {"r²SCAN": 1.38, "PBEsol": 1.64, "RPBE": 1.25}, "easiest_direction_less_the_perfect_crystal_eV": {"r²SCAN": 1.4, "PBEsol": 1.75, "RPBE": 1.45}, "agreement": "The methods agree on the sign. In r²SCAN, PBEsol and RPBE the migration barrier is higher along the boundary. They span 0.35 eV, or 20% of the largest.", "with_the_segregation_energy_counted": {"about": "That difference plus the segregation energy is the change in the activation energy of the flux that this defect carries, while it's dilute and in equilibrium with the perfect crystal. A strongly bound one soon fills its sites, and then gains less. Another defect may carry more.", "easiest_direction_less_the_perfect_crystal_eV": {"r²SCAN": -1.37, "PBEsol": -0.89, "RPBE": -1.03}, "agreement": "The methods agree on the sign. In r²SCAN, PBEsol and RPBE that flux has a lower activation energy along the boundary. They span 0.48 eV, or 35% of the largest."}, "log10_rates": {"about": "The common logarithm of (kT/h) exp(−E/kT), per second, with that migration barrier as E. The prefactor is assumed, and entropies and correlation are left out, so it may be off by a few powers of ten. It's for a defect that is already there.", "at_100_C": {"easiest direction": {"r²SCAN": -43.0, "PBEsol": -44.9, "RPBE": -37.5, "spread": 7.4}, "perfect crystal": {"r²SCAN": -24.1, "PBEsol": -21.3, "RPBE": -17.9, "spread": 6.2}}, "at_400_C": {"easiest direction": {"r²SCAN": -17.8, "PBEsol": -18.9, "RPBE": -14.8, "spread": 4.1}, "perfect crystal": {"r²SCAN": -7.4, "PBEsol": -5.8, "RPBE": -3.9, "spread": 3.5}}}}, "structures": {"of": "Ti in place of Co, with one Co vacancy, at the boundary, relaxed in r²SCAN", "cell_A": [[9.3966, 6.233, 0.0], [-5.638, 6.233, 0.0], [0.0, 0.0, 24.167]], "boundary_at_z_A": 12.08, "symbols": "Si Si Si Si Si Si Si Si Si Si Si Si Si Si Si Si Si Si Si Si Co Co Co Co Co Co Si Si Si Si Si Si Si Si Si Si Si Si Si Si Si Si Si Si Si Si Si Si Si Si Si Si Si Si Si Si Si Si Si Si Si Si Si Si Si Si Si Si Si Si Si Si Si Si Si Si Si Si Si Si Si Si Si Si Si Si Si Si Si Si Si Si Si Si Si Si Si Si Si Si Si Si Si Si Si Si Si Si Si Si Si Si Si Si Si Si Si Si Si Si Si Si Si Si Si Si Co Co Co Co Co Co Co Co Co Co Co Co Co Co Co Co Co Co Co Co Co Co Co Co Co Co Co Co Co Co Co Co Co Co Co Co Co Co Co Co Co Co Co Co Co Co Co Co Co Co Co Co Ti", "lowest_form_A": [[5.77, 3.02, 0.04], [1.75, 3.0, 0.04], [3.74, 4.72, 1.1], [7.53, 4.78, 1.14], [3.75, 0.21, 1.38], [7.53, 0.15, 1.49], [1.9, 6.19, 22.57], [3.75, 0.09, 22.69], [7.52, 4.69, 23.04], [3.75, 4.53, 23.04], [7.65, 9.26, 0.04], [3.63, 9.23, 0.04], [5.62, 10.95, 1.1], [9.41, 11.02, 1.14], [5.63, 6.44, 1.38], [9.41, 6.39, 1.49], [3.78, 12.42, 22.57], [5.63, 6.33, 22.69], [9.4, 10.92, 23.04], [5.63, 10.76, 23.04], [7.51, 2.23, 22.85], [1.81, 0.6, 24.09], [5.7, 0.65, 24.14], [9.39, 8.46, 22.85], [3.69, 6.83, 24.09], [7.58, 6.89, 24.14], [5.64, 1.79, 2.3], [1.88, 1.76, 2.3], [3.77, 3.48, 3.28], [7.51, 3.48, 3.3], [1.88, 5.17, 4.07], [5.64, 5.18, 4.08], [1.89, 0.63, 4.75], [5.63, 0.63, 4.75], [3.77, 2.29, 5.57], [7.52, 2.3, 5.58], [1.88, 4.02, 6.46], [5.64, 4.01, 6.46], [3.76, 5.69, 7.28], [7.53, 5.7, 7.29], [7.51, 1.16, 8.01], [3.76, 1.15, 8.0], [1.9, 2.84, 8.74], [5.66, 2.84, 8.75], [7.52, 4.55, 9.75], [3.76, 4.54, 9.71], [7.5, -0.15, 10.59], [5.65, 6.13, 10.58], [1.88, 1.6, 10.89], [5.65, 1.43, 10.92], [3.31, 3.28, 12.05], [8.31, 3.39, 12.05], [5.65, 1.38, 13.2], [1.88, 1.59, 13.2], [5.66, 6.13, 13.52], [1.87, 6.05, 13.5], [3.76, 4.5, 14.37], [7.55, 4.51, 14.34], [5.66, 2.77, 15.35], [1.9, 2.78, 15.36], [7.52, 1.09, 16.07], [3.76, 1.08, 16.09], [7.53, 5.62, 16.79], [3.76, 5.61, 16.82], [5.64, 3.94, 17.62], [1.88, 3.94, 17.62], [7.52, 2.2, 18.5], [3.77, 2.19, 18.51], [5.65, 0.52, 19.32], [1.88, 0.52, 19.32], [1.88, 5.06, 20.03], [5.65, 5.06, 20.03], [7.51, 3.4, 20.75], [3.77, 3.36, 20.82], [1.95, 1.63, 21.76], [5.56, 1.65, 21.78], [7.52, 8.03, 2.3], [3.76, 8.0, 2.3], [5.64, 9.71, 3.29], [9.39, 9.71, 3.3], [3.76, 11.4, 4.07], [7.52, 11.41, 4.08], [3.76, 6.86, 4.76], [7.51, 6.86, 4.75], [5.63, 8.53, 5.57], [9.4, 8.53, 5.58], [3.76, 10.26, 6.48], [7.51, 10.26, 6.48], [5.64, 11.92, 7.3], [9.39, 11.92, 7.31], [9.39, 7.37, 7.95], [5.64, 7.38, 7.97], [3.74, 9.08, 8.76], [7.5, 9.08, 8.75], [9.39, 10.75, 9.75], [5.63, 10.77, 9.79], [9.37, 6.17, 10.6], [7.5, 12.35, 10.61], [3.75, 7.68, 10.89], [7.52, 7.87, 10.92], [5.13, 9.59, 12.05], [9.36, 9.43, 12.05], [7.52, 7.85, 13.17], [3.75, 7.66, 13.19], [7.5, 12.32, 13.49], [3.74, 12.38, 13.49], [5.63, 10.73, 14.3], [9.39, 10.72, 14.34], [7.5, 9.02, 15.34], [3.75, 9.02, 15.34], [9.4, 7.31, 16.12], [5.64, 7.32, 16.1], [9.39, 11.85, 16.78], [5.64, 11.84, 16.81], [7.51, 10.18, 17.62], [3.77, 10.17, 17.61], [9.4, 8.44, 18.5], [5.63, 8.43, 18.51], [7.52, 6.76, 19.32], [3.75, 6.76, 19.31], [3.75, 11.3, 20.03], [7.52, 11.3, 20.03], [9.39, 9.63, 20.75], [5.64, 9.59, 20.81], [3.83, 7.86, 21.76], [7.44, 7.88, 21.78], [5.64, 4.11, 2.04], [1.87, 4.04, 2.06], [3.76, 1.19, 3.46], [7.52, 1.2, 3.49], [3.76, 4.6, 5.28], [7.52, 4.6, 5.29], [1.89, 1.71, 6.76], [5.64, 1.71, 6.77], [5.65, 5.13, 8.53], [1.88, 5.12, 8.55], [7.5, 2.3, 10.08], [3.82, 2.28, 10.03], [7.5, 5.73, 12.04], [3.7, 5.57, 12.04], [3.82, 2.24, 14.07], [7.51, 2.26, 14.03], [5.65, 5.06, 15.53], [1.88, 5.06, 15.54], [5.65, 1.63, 17.31], [1.89, 1.63, 17.32], [7.52, 4.51, 18.79], [3.76, 4.49, 18.84], [3.76, 1.06, 20.58], [7.52, 1.08, 20.58], [1.85, 3.91, 22.08], [5.66, 3.96, 22.09], [7.52, 10.34, 2.04], [3.75, 10.28, 2.06], [5.64, 7.43, 3.46], [9.4, 7.43, 3.49], [5.64, 10.84, 5.28], [9.39, 10.84, 5.29], [3.75, 7.95, 6.78], [7.51, 7.95, 6.76], [7.5, 11.36, 8.57], [3.76, 11.36, 8.57], [9.41, 8.47, 9.96], [5.61, 8.46, 10.01], [9.37, 11.79, 12.04], [5.63, 12.04, 12.04], [5.61, 8.44, 14.08], [9.41, 8.44, 14.14], [7.5, 11.3, 15.52], [3.78, 11.3, 15.52], [7.52, 7.87, 17.32], [3.76, 7.86, 17.3], [9.4, 10.75, 18.8], [5.64, 10.73, 18.84], [5.64, 7.3, 20.58], [9.4, 7.31, 20.58], [3.73, 10.14, 22.08], [7.54, 10.2, 22.09], [5.79, 3.67, 12.14]], "top_of_the_easiest_route_A": [[5.77, 3.02, 0.04], [1.75, 3.0, 0.04], [3.74, 4.72, 1.1], [7.53, 4.78, 1.14], [3.75, 0.21, 1.38], [7.53, 0.15, 1.49], [1.9, 6.19, 22.57], [3.75, 0.09, 22.69], [7.52, 4.69, 23.04], [3.75, 4.53, 23.04], [7.65, 9.26, 0.04], [3.63, 9.23, 0.04], [5.62, 10.95, 1.1], [9.41, 11.02, 1.14], [5.63, 6.44, 1.38], [9.41, 6.39, 1.49], [3.78, 12.42, 22.57], [5.63, 6.33, 22.69], [9.4, 10.92, 23.04], [5.63, 10.76, 23.04], [7.51, 2.23, 22.85], [1.81, 0.6, 24.09], [5.7, 0.65, 24.14], [9.39, 8.46, 22.85], [3.69, 6.83, 24.09], [7.58, 6.89, 24.14], [5.65, 1.78, 2.28], [1.89, 1.75, 2.28], [3.77, 3.46, 3.27], [7.5, 3.47, 3.28], [1.89, 5.15, 4.03], [5.63, 5.17, 4.06], [1.89, 0.58, 4.67], [5.64, 0.62, 4.74], [3.78, 2.25, 5.53], [7.52, 2.3, 5.55], [1.89, 3.95, 6.39], [5.66, 4.0, 6.43], [3.81, 5.68, 7.21], [7.5, 5.71, 7.24], [7.62, 1.2, 7.85], [3.75, 1.19, 7.97], [1.85, 2.6, 8.55], [5.61, 2.9, 8.76], [7.51, 4.45, 9.64], [3.94, 4.68, 9.91], [7.61, -0.07, 10.9], [5.71, 6.31, 10.45], [1.79, 1.76, 10.99], [5.55, 1.64, 10.92], [3.89, 3.34, 12.12], [7.54, 3.03, 12.01], [5.62, 1.63, 13.2], [1.83, 1.68, 13.22], [5.68, 6.28, 13.75], [1.91, 6.17, 13.5], [3.78, 4.6, 14.4], [7.51, 4.53, 14.54], [5.63, 2.87, 15.39], [1.89, 2.9, 15.4], [7.51, 1.15, 16.18], [3.76, 1.18, 16.15], [7.51, 5.7, 16.89], [3.74, 5.68, 16.89], [5.62, 3.99, 17.7], [1.88, 4.02, 17.65], [7.51, 2.26, 18.55], [3.76, 2.25, 18.55], [5.64, 0.57, 19.34], [1.87, 0.57, 19.34], [1.86, 5.09, 20.06], [5.64, 5.1, 20.07], [7.51, 3.41, 20.78], [3.76, 3.38, 20.84], [1.95, 1.64, 21.78], [5.56, 1.66, 21.79], [7.51, 8.02, 2.28], [3.76, 7.99, 2.29], [5.65, 9.69, 3.26], [9.39, 9.69, 3.27], [3.76, 11.39, 4.04], [7.53, 11.39, 4.05], [3.78, 6.84, 4.72], [7.51, 6.85, 4.73], [5.64, 8.52, 5.52], [9.38, 8.48, 5.51], [3.76, 10.23, 6.41], [7.49, 10.26, 6.45], [5.63, 11.9, 7.24], [9.29, 11.9, 7.11], [9.35, 7.36, 7.92], [5.67, 7.43, 7.97], [3.74, 9.1, 8.72], [7.48, 9.16, 8.71], [9.04, 10.81, 10.03], [5.59, 10.88, 9.73], [9.37, 6.3, 10.4], [7.34, 12.49, 10.68], [3.8, 7.87, 10.92], [7.53, 7.93, 10.92], [5.52, 9.62, 12.07], [9.32, 9.53, 12.12], [7.51, 7.94, 13.2], [3.8, 7.9, 13.21], [7.43, 12.45, 13.54], [3.73, 12.52, 13.75], [5.6, 10.88, 14.4], [9.37, 10.89, 14.38], [7.5, 9.14, 15.41], [3.74, 9.11, 15.41], [9.38, 7.41, 16.17], [5.63, 7.41, 16.15], [9.39, 11.93, 16.83], [5.65, 11.93, 16.9], [7.5, 10.26, 17.66], [3.76, 10.23, 17.7], [9.39, 8.49, 18.54], [5.63, 8.48, 18.56], [7.52, 6.8, 19.34], [3.75, 6.8, 19.34], [3.75, 11.33, 20.07], [7.53, 11.33, 20.07], [9.39, 9.66, 20.76], [5.64, 9.61, 20.84], [3.83, 7.87, 21.78], [7.44, 7.89, 21.8], [5.64, 4.1, 2.03], [1.87, 4.03, 2.05], [3.78, 1.17, 3.45], [7.52, 1.18, 3.5], [3.76, 4.56, 5.28], [7.52, 4.59, 5.25], [1.87, 1.64, 6.65], [5.64, 1.7, 6.82], [5.6, 5.17, 8.49], [1.8, 4.34, 9.7], [6.06, 0.22, 9.06], [3.65, 2.41, 10.03], [4.02, 5.75, 12.14], [3.74, 2.31, 14.12], [7.51, 2.2, 14.16], [5.61, 5.14, 15.68], [1.88, 5.17, 15.55], [5.63, 1.71, 17.36], [1.88, 1.72, 17.35], [7.51, 4.56, 18.86], [3.74, 4.54, 18.89], [3.76, 1.09, 20.6], [7.52, 1.1, 20.6], [1.85, 3.92, 22.09], [5.66, 3.97, 22.1], [7.53, 10.33, 2.03], [3.75, 10.26, 2.05], [5.64, 7.41, 3.45], [9.39, 7.42, 3.46], [5.64, 10.81, 5.24], [9.42, 10.79, 5.27], [3.79, 7.92, 6.74], [7.51, 7.98, 6.74], [7.5, 11.48, 8.58], [3.74, 11.36, 8.46], [9.4, 8.62, 9.92], [5.63, 8.62, 9.97], [1.86, 8.32, 9.94], [9.28, 11.96, 12.14], [5.4, 12.0, 12.07], [5.64, 8.63, 14.15], [9.38, 8.61, 14.2], [7.49, 11.42, 15.58], [3.77, 11.39, 15.69], [7.51, 7.96, 17.36], [3.75, 7.94, 17.36], [9.4, 10.8, 18.82], [5.64, 10.78, 18.89], [5.64, 7.32, 20.6], [9.4, 7.34, 20.6], [3.73, 10.15, 22.09], [7.54, 10.2, 22.1], [7.55, 5.59, 12.08]]}, "notes_on_the_results": {"doubts": ["For Ti in place of Co, with one Co vacancy, at the boundary: its route along [1-10] passes a form with an atom on another element's site, and such routes weren't sought systematically.", "For Ti in place of Co, with one Co vacancy, at the boundary: its route along [33-2] passes a form with an atom on another element's site, and such routes weren't sought systematically.", "For Ti in place of Co, with one Co vacancy, in the perfect crystal: its route in any direction passes a form with an atom on another element's site, and such routes weren't sought systematically."]}, "run_times": ["search for forms and paths on the learned potential PET-MAD, 2 runs (179 atoms): 1,112 to 10,774 s each on 16 vCPUs (AMD EPYC, Intel Xeon).", "r²SCAN relaxations of forms, paths and saddles in the DFT code, 21 runs (179 atoms): 11 to 258 s each on one H100.", "force constants on the learned potential PET-MAD, from which DFT's optimiser starts, 18 runs (179 atoms): 53 to 600 s each on 8 vCPUs (AMD EPYC, Intel Xeon).", "search for forms and paths on the learned potential PET-MAD, 21 runs (95 to 179 atoms): 5 to 2,717 s each on 8 vCPUs (AMD EPYC, Intel Xeon).", "r²SCAN single point, with a search for lower electronic states, in the DFT code, 13 runs (95 to 324 atoms): 59 to 91 s each on one H100.", "PBEsol stresses of the perfect crystal, for its lattice, in the DFT code (3 atoms): 6 s on 16 vCPUs (AMD EPYC).", "PBEsol single point, with a search for lower electronic states, in the DFT code, 3 runs (179 to 180 atoms): 23 to 25 s each on one H100.", "RPBE stresses of the perfect crystal, for its lattice, in the DFT code (3 atoms): 6 s on 16 vCPUs (AMD EPYC).", "RPBE single point, with a search for lower electronic states, in the DFT code, 2 runs (179 atoms): 24 to 32 s each on one H100.", "RPBE single point, with a search for lower electronic states, in the DFT code (180 atoms): 26 s on one H200.", "r²SCAN relaxations of forms, paths and saddles in the DFT code, 17 runs (95 atoms): 87 to 1,508 s each on 8 vCPUs (AMD EPYC 9755).", "r²SCAN single point, with a search for lower electronic states, in the DFT code, 8 runs (95 to 96 atoms): 340 to 779 s each on 8 vCPUs (AMD EPYC, AMD EPYC 9755).", "r²SCAN single point, with a search for lower electronic states, in the DFT code, in which at least one calculation stopped for want of memory (95 atoms): 816 s on 8 vCPUs (AMD EPYC 9755).", "PBEsol single point, with a search for lower electronic states, in the DFT code, 3 runs (95 to 96 atoms): 149 to 276 s each on 8 vCPUs (AMD EPYC, AMD EPYC 9755).", "RPBE single point, with a search for lower electronic states, in the DFT code, 3 runs (95 to 96 atoms): 137 to 314 s each on 8 vCPUs (AMD EPYC, AMD EPYC 9755).", "r²SCAN relaxation (95 atoms): 110 s on 8 vCPUs (AMD EPYC 9755).", "r²SCAN relaxation (323 atoms): 22 s on one H100."]}